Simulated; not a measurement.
{"title": "On amorphous AlF₃, one Al atom takes 1 CH₃ in exchange for the surface's halide", "sort": "ligand exchange", "process": "A model of a step in thermal atomic layer etching. Materials and reagents are varied systematically, so this pair needn't be a known or workable etch.", "surface": "amorphous AlF₃. The reacting atom is one of the top Al atoms, chosen for its low coordination. It starts with 5 F as neighbours, of which 1 F is terminal.", "notation": "Each energy is that of its equation's right side less the left, so it's negative where energy is released. What isn't in square brackets is a gas.", "series": [{"series": "On fluorides and fluorinated surfaces, a metal atom takes 1 CH₃ in exchange for the surface's halide", "what_changes": "the surface", "here": "amorphous AlF₃"}, {"series": "On surfaces of AlF₃, a metal atom takes 1 CH₃ in exchange for the surface's halide", "what_changes": "the face or the site", "here": "amorphous AlF₃"}, {"series": "On amorphous AlF₃, one Al atom takes 1 of an anionic ligand in exchange for the surface's halide", "what_changes": "the ligand", "here": "CH₃"}, {"series": "On amorphous AlF₃, one Al atom takes one CH₃ after another", "what_changes": "their number", "here": 1}], "method": {"slab": "The slab is the lowest of 16 melts that were quenched within about 25 ps by the learned potential PET-MAD with D3(BJ). Both its sides were relaxed in r²SCAN+rVV10 before its lowest atoms were held. For this record DFT relaxed all but the 46 held atoms of the slab's 104 (Al₂₆F₇₈), in a periodic cell of 11.80 by 11.80 Å at 90° (1.39 nm²) that is 30 Å high.", "dft": "Plane-wave PAW DFT in our DFT code, with a cutoff of 570 eV (around which the plane waves fade out), the Γ point alone, Gaussian smearing of 0.02 eV and a dipole correction. Each gas is one molecule in a box, at the same cutoff. Structures were converged on r²SCAN+rVV10's own forces, to 0.03 eV/Å unless a doubt says otherwise, by our optimiser, in which a learned potential only chooses the next point. Each energy is then a single point with a search for lower electronic states, magnetic ones included. The values in HSE06-D3(BJ), rev-vdW-DF2, RPBE and ωB97M-V are such single points on r²SCAN+rVV10's structures, and not those methods' own minima or saddles. RPBE has no dispersion term, so can put a state that dispersion binds, as it does a large adsorbed molecule, far too high.", "search": "Each changed surface was searched with the potential PET-MAD-S 1.6, learned from r²SCAN without spin, with D3(BJ) added, in 144 to 576 relaxations from random starts, short hot dynamics, ligands placed anew and hops of anions. Only forms in which every ligand is whole and bonded to the reacting atom, and no other metal atom has moved by over 1.6 Å, were counted. Those counts include a deeper search, from new starts and with more moves of anions, for the surface without its Al atom and 3 F. The vacancy was also searched without the limit on moves, which gained 0.1 eV at most. Molecules' shapes and spins were searched with the learned potential OrbMol-v2. DFT relaxed the lowest one or few of each, and its own lowest is given. A lower form may exist."}, "known_errors": ["This sort missed our check against the temperatures at which chlorosilanes and TiCl₄ begin to etch fluoride powders, which tests only an order. Over 17 cases, the energy of an atom's whole removal from one flat face in r²SCAN+rVV10 put 28 of 38 like pairs (74%) in the measured order, where the mark was 75% and chance gives 50%. Those cases rest on seven slabs, and no other ligand or sort of surface was tested.", "A search with twice the effort and another seed led DFT to a form of one of the changed surfaces over 0.1 eV lower in 11 of 46 repeated cases (by up to 1.33 eV). Those repeats were made without any deeper search. On halides, slabs with 1.5 to 2.1 times the atoms changed 12 cases' energies by 0.076 eV on average (2.1% of their mean size), and by at most 0.22. VASP, on the same structures and where it found the same total moments, changed 26 cases' energies by 0.035 eV on average (1.3% of their mean size), and by at most 0.18. A finer k-mesh changed 24 cases' energies by 0.007 eV on average (0.2% of their mean size), and by at most 0.08.", "With two or more ligands on the atom, one search alone can miss a far lower form. ", "Molecules and crystals passed our check of the changes between like cases, against measured or tabulated enthalpies, which include the vibrations that these energies lack. r²SCAN+rVV10's mean errors, with their shares of the enthalpies' mean size, were 0.17 eV (5%) for 19 sublimations of halides, 0.10 eV (9%) for 13 gaseous dimers and adducts, 0.31 eV (33%) for 9 gas reactions that each exchange two to four F for Cl (half of it from InF₃ alone) and 0.33 eV (35%) for 4 reactions that form gaseous acetylacetonates. In the first two groups its values mostly lie above the enthalpies. On r²SCAN+rVV10's structures the four shares were 4, 8, 50 and 52% in HSE06-D3(BJ); 11, 10, 39 and 46% in rev-vdW-DF2; 43, 42, 41 and 53% in RPBE; 4, 5, 35 and 24% in ωB97M-V.", "Energies are electronic ones, extrapolated to no smearing, with no zero-point, thermal or entropy terms and no spin–orbit coupling. They hold for this slab and coverage, and the slab's size wasn't varied for this case.", "These are differences between minima. No barrier was calculated, nor any decomposition of the ligands, and each gas is the one written molecule, though some would condense or form larger ones."], "doubts": ["An amorphous surface has many unlike sites, and this is one site of one small model."], "values": [{"quantity": "energy to take up the last ligand from its acid", "definition": "[the starting surface] + CH₄ → [the surface with 1 CH₃ on its Al atom and 1 F fewer] + HF", "eV": {"r²SCAN+rVV10": 1.95, "HSE06-D3(BJ)": 1.8, "rev-vdW-DF2": 1.81, "RPBE": 1.81, "ωB97M-V": 1.86}, "agreement": "The 4 methods with dispersion agree on the sign, and span 0.15 eV, or 8% of r²SCAN+rVV10's value. RPBE, without dispersion, has the same sign as r²SCAN+rVV10."}, {"quantity": "energy for the atom to leave with its ligands", "definition": "[the surface with 1 CH₃ on its Al atom and 1 F fewer] → [the surface without its Al atom and 3 F] + AlF₂(CH₃)", "eV": {"r²SCAN+rVV10": 4.2, "HSE06-D3(BJ)": 3.76, "rev-vdW-DF2": 3.54, "RPBE": 2.25, "ωB97M-V": 4.03}, "agreement": "The 4 methods with dispersion agree on the sign, and span 0.66 eV, or 16% of r²SCAN+rVV10's value. RPBE, without dispersion, has the same sign as r²SCAN+rVV10."}, {"quantity": "energy for the atom to leave as its plain halide", "definition": "[the starting surface] → [the surface without its Al atom and 3 F] + AlF₃", "eV": {"r²SCAN+rVV10": 4.39, "HSE06-D3(BJ)": 3.93, "rev-vdW-DF2": 3.69, "RPBE": 2.43, "ωB97M-V": 4.2}, "agreement": "The 4 methods with dispersion agree on the sign, and span 0.70 eV, or 16% of r²SCAN+rVV10's value. RPBE, without dispersion, has the same sign as r²SCAN+rVV10."}, {"quantity": "energy of the whole removal from this site", "definition": "[the starting surface] + CH₄ → [the surface without its Al atom and 3 F] + AlF₂(CH₃) + HF", "eV": {"r²SCAN+rVV10": 6.16, "HSE06-D3(BJ)": 5.56, "rev-vdW-DF2": 5.36, "RPBE": 4.06, "ωB97M-V": 5.89}, "agreement": "The 4 methods with dispersion agree on the sign, and span 0.80 eV, or 13% of r²SCAN+rVV10's value. RPBE, without dispersion, has the same sign as r²SCAN+rVV10."}, {"quantity": "dimerisation energy of the product", "definition": "2 AlF₂(CH₃) → (AlF₂(CH₃))₂", "eV": {"r²SCAN+rVV10": -2.16, "HSE06-D3(BJ)": -1.99, "rev-vdW-DF2": -1.83, "RPBE": -1.5, "ωB97M-V": -2.03}, "agreement": "The 4 methods with dispersion agree on the sign, and span 0.33 eV, or 15% of r²SCAN+rVV10's value. RPBE, without dispersion, has the same sign as r²SCAN+rVV10."}, {"quantity": "energy to take up the last ligand from another reagent", "definition": "[the starting surface] + Al(CH₃)₃ → [the surface with 1 CH₃ on its Al atom and 1 F fewer] + AlF(CH₃)₂", "eV": {"r²SCAN+rVV10": -0.22, "HSE06-D3(BJ)": -0.24, "rev-vdW-DF2": -0.29, "RPBE": -0.25, "ωB97M-V": -0.26}, "agreement": "The 4 methods with dispersion agree on the sign, and span 0.07 eV, or 32% of r²SCAN+rVV10's value. RPBE, without dispersion, has the same sign as r²SCAN+rVV10."}, {"quantity": "energy of the whole removal from this site by that reagent", "definition": "[the starting surface] + Al(CH₃)₃ → [the surface without its Al atom and 3 F] + AlF₂(CH₃) + AlF(CH₃)₂", "eV": {"r²SCAN+rVV10": 3.99, "HSE06-D3(BJ)": 3.52, "rev-vdW-DF2": 3.25, "RPBE": 2.0, "ωB97M-V": 3.77}, "agreement": "The 4 methods with dispersion agree on the sign, and span 0.74 eV, or 19% of r²SCAN+rVV10's value. RPBE, without dispersion, has the same sign as r²SCAN+rVV10."}], "states": {"about": "All of these are r²SCAN+rVV10's, unless a key names another method. An atom's number is its place in the cell, and a bonded neighbour is any atom within about 1.3 times the sum of the covalent radii. A slab's gap and edges are those of the whole thin slab at its k-points, surface states and underside included, so they aren't the material's own. Where a molecule has no bound empty level, its LUMO is a state of its box. The dipole is the whole cell's, and is positive where its positive end is on top. Numbers differ from state to state. Positions are those of the reacting atom, its ligands and their bonded neighbours, or of the atoms around a vacancy, with the vacuum along +z.", "each": [{"state": "the starting surface", "formula": "Al₂₆F₇₈", "bonded_neighbours_Å": {"Al17": "F99 1.64, F79 1.80, F37 1.80, F102 1.83, F95 1.86"}, "bonds_that_tie_it_to_the_surface_Å": {"Al17": [1.8, 1.8, 1.83, 1.86]}, "bader_charges_e": {"Al17": 2.64}, "gap_eV": {"r²SCAN+rVV10": 6.56, "HSE06-D3(BJ)": 7.94}, "band_edges_from_the_vacuum_eV": {"r²SCAN+rVV10": {"highest_filled": -9.36, "lowest_empty": -2.8}, "HSE06-D3(BJ)": {"highest_filled": -10.57, "lowest_empty": -2.63}}, "dipole_e_Å": 0.62, "positions_Å": "Al17 8.90 16.93 15.01; F37 7.12 16.92 14.73; F79 10.69 17.07 14.83; F95 8.91 18.77 14.82; F99 8.87 16.38 16.55; F102 8.98 15.66 13.69"}, {"state": "the surface with 1 CH₃ on its Al atom and 1 F fewer", "formula": "Al₂₆CH₃F₇₇", "bonded_neighbours_Å": {"Al17": "F79 1.82, F37 1.83, F101 1.87, F95 1.90, C104 1.92"}, "bonds_that_tie_it_to_the_surface_Å": {"Al17": [1.82, 1.83, 1.87, 1.9]}, "ligands'_bonds_to_metal_atoms_Å": ["CH₃: C104–Al17 1.92"], "rise_from_its_starting_place_Å": 0.08, "bader_charges_e": {"Al17": 2.56, "C104": -0.75, "sum over the ligands": -0.73}, "gap_eV": {"r²SCAN+rVV10": 5.49, "HSE06-D3(BJ)": 6.37}, "band_edges_from_the_vacuum_eV": {"r²SCAN+rVV10": {"highest_filled": -7.87, "lowest_empty": -2.38}, "HSE06-D3(BJ)": {"highest_filled": -8.58, "lowest_empty": -2.21}}, "dipole_e_Å": 0.96, "positions_Å": "Al17 8.91 16.89 15.09; F37 7.12 16.91 14.73; F79 10.70 17.07 14.83; F95 8.91 18.77 14.82; F101 8.98 15.65 13.69; C104 8.92 16.23 16.90; H105 9.56 15.35 16.98; H106 9.34 16.98 17.58; H107 7.93 15.96 17.27"}, {"state": "CH₄", "formula": "CH₄", "bonded_neighbours_Å": {"H1": "C2 1.09"}, "bader_charges_e": {"H1": -0.01, "C2": 0.02}}, {"state": "HF", "formula": "HF", "bonded_neighbours_Å": {"H1": "F2 0.92"}, "bader_charges_e": {"H1": 0.72, "F2": -0.72}}, {"state": "the surface without its Al atom and 3 F", "formula": "Al₂₅F₇₅", "other_starts_relaxed_by_dft_lie_higher_by_eV": [0.28, 0.29, 0.43, 0.45, 0.72], "bonded_neighbours_Å": {"F36": "Al21 1.72, Al14 1.96", "F92": "Al14 1.66", "Al10": "F100 1.73, F44 1.73, F66 1.75, F70 1.76, F59 1.83", "Al14": "F92 1.66, F35 1.85, F45 1.86, F66 1.86, F89 1.87, F36 1.96", "Al21": "F26 1.71, F36 1.72, F37 1.75, F42 1.80, F75 1.82", "Al23": "F76 1.71, F97 1.73, F59 1.74, F96 1.76, F34 1.80", "F96": "Al23 1.76, Al16 1.88", "Al16": "F30 1.63, F87 1.76, F88 1.80, F81 1.87, F96 1.88"}, "gap_eV": {"r²SCAN+rVV10": 6.15, "HSE06-D3(BJ)": 7.52}, "dipole_e_Å": 0.1, "positions_Å": "Al10 11.56 5.80 13.32; Al14 8.76 7.96 13.40; Al16 12.35 1.02 14.53; Al21 5.82 6.28 13.56; Al23 10.15 2.70 12.50; F36 7.53 6.43 13.46; F92 8.89 7.92 15.05; F96 10.89 2.07 13.97"}, {"state": "AlF₂(CH₃)", "formula": "AlCH₃F₂", "bonded_neighbours_Å": {"Al1": "F2 1.64, F3 1.64, C4 1.92"}, "bader_charges_e": {"Al1": 2.49, "F2": -0.88, "F3": -0.88, "C4": -0.78}, "homo_lumo_gap_eV": {"r²SCAN+rVV10": 7.12, "HSE06-D3(BJ)": 7.71}, "positions_Å": "Al1 8.09 7.55 8.19; F2 7.89 6.11 7.43; F3 8.32 7.49 9.82; C4 8.06 9.23 7.25; H5 8.87 9.88 7.58; H6 8.14 9.09 6.17; H7 7.12 9.76 7.45"}, {"state": "AlF₃", "formula": "AlF₃", "bonded_neighbours_Å": {"Al1": "F4 1.63, F3 1.63, F2 1.63"}, "bader_charges_e": {"Al1": 2.6, "F4": -0.87}}, {"state": "(AlF₂(CH₃))₂", "formula": "Al₂C₂H₆F₄", "bonded_neighbours_Å": {"Al1": "F2 1.64, F10 1.81, F3 1.81, C4 1.92", "Al8": "F9 1.64, F3 1.81, F10 1.81, C11 1.92"}, "bader_charges_e": {"Al1": 2.53, "Al8": 2.53, "F10": -0.91, "C11": -0.78}}, {"state": "Al(CH₃)₃", "formula": "AlC₃H₉", "bonded_neighbours_Å": {"Al1": "C2 1.95, C10 1.95, C6 1.95"}, "bader_charges_e": {"Al1": 2.35, "C10": -0.75}}, {"state": "AlF(CH₃)₂", "formula": "AlC₂H₆F", "bonded_neighbours_Å": {"Al1": "F2 1.66, C3 1.94, C7 1.94"}, "bader_charges_e": {"Al1": 2.41, "F2": -0.89, "C7": -0.77}}]}, "run_times": ["r²SCAN+rVV10 relaxation in our DFT code, with the learned potential PET-MAD choosing the steps, 13 runs (100 to 107 atoms): 39 to 80 s each on 16 vCPUs (AMD EPYC, Intel Xeon).", "r²SCAN+rVV10 single point in our DFT code, with a search for lower electronic states, 13 runs (100 to 107 atoms): 46 to 218 s each on 16 vCPUs (AMD EPYC, Intel Xeon).", "search for low forms with the learned potential PET-MAD and D3(BJ), 3 runs (100 to 107 atoms): 778 to 2,497 s each on 16 vCPUs (AMD EPYC, Intel Xeon).", "search for low forms with the learned potential PET-MAD and D3(BJ), 4 runs (100 to 104 atoms): 1,318 to 2,254 s each on 32 vCPUs (AMD EPYC).", "rev-vdW-DF2 single point in our DFT code, with a search for lower electronic states, 4 runs (100 to 107 atoms): 31 to 68 s each on 16 vCPUs (AMD EPYC, Intel Xeon).", "RPBE single point in our DFT code, with a search for lower electronic states, 4 runs (100 to 107 atoms): 21 to 107 s each on 16 vCPUs (AMD EPYC, Intel Xeon).", "HSE06-D3(BJ) single point in our DFT code, with a search for lower electronic states, 2 runs (100 to 104 atoms): 11 s each on one H200.", "ωB97M-V single point in our DFT code, with a search for lower electronic states, 2 runs (100 to 104 atoms): 31 to 33 s each on one H200.", "HSE06-D3(BJ) single point in our DFT code, with a search for lower electronic states (107 atoms): 407 s on 16 vCPUs (AMD EPYC 9755).", "ωB97M-V single point in our DFT code, with a search for lower electronic states (107 atoms): 1,218 s on 16 vCPUs (AMD EPYC 9755).", "search for a molecule's low forms with the learned potential OrbMol-v2, 7 runs (2 to 13 atoms): 12 to 77 s each on 8 vCPUs (AMD EPYC).", "r²SCAN+rVV10 relaxation of a molecule in our DFT code, with the learned potential OrbMol-v2 choosing the steps, 7 runs (2 to 14 atoms): 12 to 34 s each on 16 vCPUs (AMD EPYC).", "r²SCAN+rVV10 single point of a molecule in our DFT code, with a search for lower electronic states, 7 runs (2 to 14 atoms): 29 to 50 s each on 8 vCPUs (AMD EPYC).", "rev-vdW-DF2 single point of a molecule in our DFT code, with a search for lower electronic states, 7 runs (2 to 14 atoms): 18 to 37 s each on 8 vCPUs (AMD EPYC).", "RPBE single point of a molecule in our DFT code, with a search for lower electronic states, 7 runs (2 to 14 atoms): 9 to 19 s each on 8 vCPUs (AMD EPYC).", "HSE06-D3(BJ) single point of a molecule in our DFT code, with a search for lower electronic states, 6 runs (2 to 13 atoms): 19 to 41 s each on 8 vCPUs (AMD EPYC).", "ωB97M-V single point of a molecule in our DFT code, with a search for lower electronic states, 4 runs (2 to 7 atoms): 63 to 83 s each on 8 vCPUs (AMD EPYC).", "HSE06-D3(BJ) single point in our DFT code, with a search for lower electronic states (100 atoms): 17 s on one H100.", "ωB97M-V single point in our DFT code, with a search for lower electronic states (100 atoms): 36 s on one H100.", "HSE06-D3(BJ) single point of a molecule in our DFT code, with a search for lower electronic states (14 atoms): 14 s on one H200.", "ωB97M-V single point of a molecule in our DFT code, with a search for lower electronic states, 3 runs (10 to 14 atoms): 19 s each on one H200.", "a run of our DFT code that needed more memory, 2 runs (10 to 13 atoms): 31 to 49 s each on 8 vCPUs (AMD EPYC)."]}